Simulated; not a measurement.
{"formula": "La2RhCuAu", "space_group": "P2_1/m", "property": "Bader charges", "method": {"name": "r²SCAN, with Bader's analysis of the density", "program": "our DFT code", "known_error": "In our tests on over 100 crystals, our DFT code's and VASP's mean charges of an element differed by 0.01 e in the median, and by about 0.3 e at most, in perchlorates, where our DFT code's match a calculation with all the electrons."}, "notes": ["Sites are numbered by element in the order of the structure's list, and are given only where an element's atoms differ by 0.05 e or more.", "A Bader charge is not an oxidation state: in a salt it's usually smaller, and in an alloy it also counts how the atoms share the space.", "Our own script averages the atoms' charges, and gives any maximum of the density on a bond between two like atoms of a non-metal or metalloid to those atoms.", "Electrons between the atoms, as in an electride, count as an atom's unless the density has a maximum there.", "The values leave out spin–orbit coupling."], "structure": {"cell": {"a": 7.254, "b": 4.336, "c": 7.702, "beta": 106.78}, "sites": [["La", "2e", 0.1429, 0.25, 0.3534], ["La", "2e", 0.2813, 0.25, 0.9416], ["Rh", "2e", 0.8679, 0.25, 0.9014], ["Cu", "2e", 0.5477, 0.25, 0.6499], ["Au", "2e", 0.6679, 0.25, 0.3447]], "relaxed_in": "r²SCAN", "starting_structure": "a calculated one from the Alexandria database"}, "values": {"mean_charges_e": {"La": 1.38, "Rh": -1.26, "Cu": -0.2, "Au": -1.3}, "charges_of_unlike_sites_e": {"La1": 1.41, "La2": 1.35}, "mean_basin_volumes_Å3": {"La": 23.1, "Rh": 23.9, "Cu": 16.0, "Au": 30.0}}, "ground_state": {"method": "r²SCAN", "program": "our DFT code", "energy_above_hull_meV_per_atom": 75, "magnetic_order": "none"}, "run_times": {"this_property": ["Our DFT code, r²SCAN single point with Bader charges (10 atoms, 384 k-points): 23 s on 16 vCPUs (AMD EPYC)."]}}